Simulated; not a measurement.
{"formula": "W2MoTe4Se2", "space_group": "P3m1", "property": "band gap", "method": {"name": "HSE06, without phonons or spin–orbit coupling, but for the values that name the coupling", "program": "dft", "known_error": "In our tests on 27 semiconductors to which it gave under 1 eV, HSE06 missed the measured gap by 0.2 eV on average."}, "notes": ["The change that spin–orbit coupling makes to the gap is from HSE06 made self-consistent with it.", "The gap with the coupling is the one to compare with measurement.", "In our tests on 16 gaps under 4 eV, HSE06 with the coupling was 0.2 eV narrower than measured on average, and it can be 1 eV narrower in an ionic crystal."], "caution": "Some of these results are doubtful; see the notes after them.", "structure": {"cell": {"a": 3.457, "c": 21.425}, "sites": [["W", "1a", 0, 0, 0], ["W", "1b", "1/3", "2/3", 0.3355], ["Mo", "1a", 0, 0, 0.6521], ["Te", "1a", 0, 0, 0.2499], ["Te", "1a", 0, 0, 0.421], ["Te", "1b", "1/3", "2/3", 0.0855], ["Te", "1b", "1/3", "2/3", 0.9145], ["Se", "1b", "1/3", "2/3", 0.5769], ["Se", "1b", "1/3", "2/3", 0.7272]], "relaxed_in": "r²SCAN+rVV10", "starting_structure": "a calculated one from the Alexandria database"}, "values": {"band_gap_eV": 0.41, "gap_type": "direct", "valence_top_at": "H", "conduction_bottom_at": "H", "least_direct_gap_eV": 0.41, "band_gap_with_spin_orbit_eV": 0.12, "least_direct_gap_with_spin_orbit_eV": 0.12}, "ground_state": {"method": "r²SCAN+rVV10", "program": "dft", "energy_above_hull_meV_per_atom": 75, "band_gap_eV": 0.21, "band_gap_with_spin_orbit_eV": 0.0, "magnetic_order": "none"}, "notes_on_the_results": {"notes": ["The conduction bands are as low at K, to within 0.01 eV.", "In so narrow a gap the coupling may have inverted the bands, which this calculation doesn't check.", "The remaining notes are on the crystal's structure and ground state.", "Another structure of this formula, one from the Materials Project in space group P3m1 too but with its atoms arranged differently, lies 23 meV per atom below the crystal.", "Spin–orbit coupling takes the ground state's density of states at the Fermi level from 0.00 to 0.02 per eV per atom."]}, "run_times": {"this_property": ["HSE06 single point with band energies, 4 runs (9 atoms): from 61 s (49 k-points, bands at 4 k-points) to 97 s (144 k-points, bands at 3 k-points) on 16 vCPUs, summing to 5.3 min.", "HSE06 single point, 2 runs (9 atoms): 37 s (49 k-points) and 82 s (144 k-points) on 16 vCPUs (Intel Xeon).", "HSE06+SOC single point with band energies, 2 runs (9 atoms, 49 k-points): 5.5 min (bands at 2 k-points) and 6.4 min (bands at 4 k-points) on 32 vCPUs (Intel Xeon).", "Together these used 8.3 vCPU-hours."]}}